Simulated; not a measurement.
{"formula": "Na4SnCl6", "space_group": "Cmcm", "property": "orbital make-up of the electronic states", "method": {"name": "r²SCAN, with Löwdin's projections of the states", "program": "our DFT code", "known_error": "In our tests on 61 crystals, our DFT code and VASP agreed within 0.05 eV on a centre and 1 point on a share nine times in ten, but another choice of orbitals often changes a share by 10 to 60% of itself, and typically moves a centre by 0.1 eV, or by 0.3 for an early metal's d and 0.7 for a metal's p."}, "notes": ["Our DFT code projects the states on free atoms' orbitals, made orthogonal by Löwdin's method, and our own script averages over energy, so counts and shares are approximate.", "A shell's centre is the mean energy of the middle 80% of its filled states, over all its element's atoms, and its marks are the means around their 10% and 90% points. Its count includes its share of the bonds, so a formally empty shell has one too.", "Energies are from the valence-band top, and states are counted down to −17 eV. A shell may have gaps between its marks, so its centre is a mean and needn't be a level. Weight in a distant band can pull a mark far out, and the centre too.", "The shares of the highest filled and the lowest empty state are means over any states that are degenerate with them. Those within 0.3 eV can differ, since a flatter band nearby can outweigh that state.", "The rest of the states lies in shells that aren't named, such as most elements' outer s, or in no orbital, as between the atoms. Most metals' empty p shells aren't projected on, so their neighbours' counts and shares take in part of that weight.", "These states are calculated without spin–orbit coupling, which would split Sn 5p.", "The remaining notes are on the crystal's structure and ground state.", "The gap of a halide in r²SCAN is typically 25 to 35% too narrow, by our tests.", "With spin–orbit coupling a gap in r²SCAN is usually too narrow, so it needn't be nearer the real one than the gap without."], "values": {"filled_shells": {"Sn 5s": {"electrons_per_atom": 2.0, "centre_eV": -4.26, "lower_mark_eV": -6.0, "upper_mark_eV": -0.1}, "Sn 5p": {"electrons_per_atom": 1.2, "centre_eV": null, "lower_mark_eV": null, "upper_mark_eV": -2.2}, "Cl 3p": {"electrons_per_atom": 5.7, "centre_eV": -1.73, "lower_mark_eV": -2.9, "upper_mark_eV": -0.9}}, "shares_within_0.3_eV_of_the_valence_band_top_percent": {"Cl 3p": 68, "Sn 5s": 30, "the rest": 2}, "shares_within_0.3_eV_of_the_conduction_band_bottom_percent": {"Sn 5p": 75, "Cl 3p": 14, "the rest": 11}, "shares_of_the_highest_filled_state_percent": {"Cl 3p": 70, "Sn 5s": 29, "the rest": 1}, "shares_of_the_lowest_empty_state_percent": {"Sn 5p": 75, "Cl 3p": 11, "the rest": 14}}, "structure": {"cell": {"a": 3.949, "b": 13.071, "c": 20.038}, "sites": [["Na", "8f", 0, 0.0947, 0.1253], ["Na", "8f", 0, 0.3604, 0.04], ["Sn", "4c", 0, 0.8441, 0.25], ["Cl", "4a", 0, 0, 0], ["Cl", "4c", 0, 0.19, 0.25], ["Cl", "8f", 0, 0.2709, 0.5872], ["Cl", "8f", 0, 0.45, 0.1643]], "relaxed_in": "r²SCAN", "starting_structure": "a calculated one from the Alexandria database"}, "ground_state": {"method": "r²SCAN", "program": "our DFT code", "energy_above_hull_meV_per_atom": 25, "magnetic_order": "none"}, "notes_on_the_results": {"notes": ["Part of Sn 5p lies far down, among the s bands, which pull its lower mark down to −14.3 eV, and can pull its centre too, which comes out at −4.28 eV, so neither is given as a value."]}, "run_times": {"this_property": ["Our DFT code, r²SCAN single point with density of states (22 atoms, 147 k-points, 675-point k-mesh for the density of states): 68 s on 16 vCPUs (Intel Xeon)."]}}